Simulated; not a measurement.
{"series": "Core levels after adsorption of MgCp2 on β-Si₃N₄(0001)", "what_changes": "how the surface is ended", "about": "These values are gathered from the members' own records, and the series may have further members that aren't given here. A pair of members is compared in the methods that have both. The methods disagree on it if two put it in opposite orders, each by more than any stated margin, and it's otherwise too close to tell if one is within that margin. Signs are counted likewise. A percentage is null where the mean size is within the margin. Agreement between methods doesn't show that they're right.", "quantities": [{"quantity": "Mg 2p3/2 binding energy from the clean face's vacuum level, in eV", "methods_and_checks": ["Plane-wave PAW DFT in VASP 6.6.1, as the difference of total energies with and without a core hole, corrected on a surface for the hole's periodic images. Each functional takes the same structure, which r²SCAN+rVV10 in our DFT code relaxed, mostly from a learned potential's proposal. Each element's binding energies are tied to one measured line, so the functionals' agreement on their size shows little, and it's their changes between members that test them. The runs have a frozen core, and on our test molecules r²SCAN's 2p shifts of Al, Si, P and S were on average 6 to 7% larger than all-electron PySCF's, by up to 0.6 eV, and some metals' were off by as large a share or more. A small shift whose initial- and final-state parts nearly cancel can be off by a larger one. A member with unlike atoms of an element gives the sort that its note names. Unless the quantity names an element, that atom can be of another element from one member to the next, as the one that binds comes first. Outside metals each face has its own zero, its vacuum level, so a change of binding energy between faces includes that of their potentials, and spectra wouldn't show it as it stands. Members can differ in their site and coverage, and their own records have the known errors."], "members": [{"member": "bare β-Si₃N₄(0001)", "note": "2p3/2 of Mg in MgCp2, bonded to C, and to 3 N of the surface; its own record has a doubt; its sort is unchecked against measurements", "r²SCAN": 57.44, "HSE06": 57.57, "PBEsol": 57.14}, {"member": "β-Si₃N₄(0001) with 6.0 NH₂ and 6.0 NH per nm²", "note": "2p3/2 of Mg in MgCp2, bonded to 7 C, and to N of the surface; its own record has a doubt; its sort is unchecked against measurements", "r²SCAN": 54.72, "HSE06": 54.75, "PBEsol": 54.51}, {"member": "β-Si₃N₄(0001) with 6.0 OH and 6.0 NH per nm²", "note": "2p3/2 of Mg in MgCp2, bonded to 10 C, and to O of the surface; its sort is unchecked against measurements", "r²SCAN": 56.41, "HSE06": 56.44, "PBEsol": 56.17}], "agreement": {"margin": 0.1, "all methods": {"on_each_member's_sign": {"agree": 3, "disagree": 0}, "on_each_pair's_order": {"agree": 3, "disagree": 0}}, "HSE06 against r²SCAN": {"on_each_member's_sign": {"agree": 3, "disagree": 0}, "on_each_pair's_order": {"agree": 3, "disagree": 0}, "mean_difference": 0.0633, "mean_absolute_difference_as_percent_of_the_mean_size": 0.1, "mean_absolute_difference_in_changes_between_members_as_percent_of_their_mean_size": 3.7}, "PBEsol against r²SCAN": {"on_each_member's_sign": {"agree": 3, "disagree": 0}, "on_each_pair's_order": {"agree": 3, "disagree": 0}, "mean_difference": -0.25, "mean_absolute_difference_as_percent_of_the_mean_size": 0.4, "mean_absolute_difference_in_changes_between_members_as_percent_of_their_mean_size": 3.3}}}, {"quantity": "shift from free MgCp2's Mg bonded to 10 C, in eV", "methods_and_checks": ["Plane-wave PAW DFT in VASP 6.6.1, as the difference of total energies with and without a core hole, corrected on a surface for the hole's periodic images. Each functional takes the same structure, which r²SCAN+rVV10 in our DFT code relaxed, mostly from a learned potential's proposal. Each element's binding energies are tied to one measured line, so the functionals' agreement on their size shows little, and it's their changes between members that test them. The runs have a frozen core, and on our test molecules r²SCAN's 2p shifts of Al, Si, P and S were on average 6 to 7% larger than all-electron PySCF's, by up to 0.6 eV, and some metals' were off by as large a share or more. A small shift whose initial- and final-state parts nearly cancel can be off by a larger one. A member with unlike atoms of an element gives the sort that its note names. Unless the quantity names an element, that atom can be of another element from one member to the next, as the one that binds comes first. Outside metals each face has its own zero, its vacuum level, so a change of binding energy between faces includes that of their potentials, and spectra wouldn't show it as it stands. Members can differ in their site and coverage, and their own records have the known errors."], "members": [{"member": "bare β-Si₃N₄(0001)", "note": "2p3/2 of Mg in MgCp2, bonded to C, and to 3 N of the surface; counted from free MgCp2's Mg bonded to 10 C; its own record has a doubt; its sort is unchecked against measurements", "r²SCAN": 0.78, "HSE06": 0.9, "PBEsol": 0.64}, {"member": "β-Si₃N₄(0001) with 6.0 NH₂ and 6.0 NH per nm²", "note": "2p3/2 of Mg in MgCp2, bonded to 7 C, and to N of the surface; counted from free MgCp2's Mg bonded to 10 C; its own record has a doubt; its sort is unchecked against measurements", "r²SCAN": -1.94, "HSE06": -1.91, "PBEsol": -1.99}, {"member": "β-Si₃N₄(0001) with 6.0 OH and 6.0 NH per nm²", "note": "2p3/2 of Mg in MgCp2, bonded to 10 C, and to O of the surface; counted from free MgCp2's Mg bonded to 10 C; its sort is unchecked against measurements", "r²SCAN": -0.25, "HSE06": -0.23, "PBEsol": -0.33}], "agreement": {"margin": 0.1, "all methods": {"on_each_member's_sign": {"agree": 3, "disagree": 0}, "on_each_pair's_order": {"agree": 3, "disagree": 0}}, "HSE06 against r²SCAN": {"on_each_member's_sign": {"agree": 3, "disagree": 0}, "on_each_pair's_order": {"agree": 3, "disagree": 0}, "mean_difference": 0.0567, "mean_absolute_difference_as_percent_of_the_mean_size": 5.7, "mean_absolute_difference_in_changes_between_members_as_percent_of_their_mean_size": 3.7}, "PBEsol against r²SCAN": {"on_each_member's_sign": {"agree": 3, "disagree": 0}, "on_each_pair's_order": {"agree": 3, "disagree": 0}, "mean_difference": -0.09, "mean_absolute_difference_as_percent_of_the_mean_size": 9.1, "mean_absolute_difference_in_changes_between_members_as_percent_of_their_mean_size": 3.3}}}, {"quantity": "C 1s binding energy from the clean face's vacuum level, in eV", "methods_and_checks": ["Plane-wave PAW DFT in VASP 6.6.1, as the difference of total energies with and without a core hole, corrected on a surface for the hole's periodic images. Each functional takes the same structure, which r²SCAN+rVV10 in our DFT code relaxed, mostly from a learned potential's proposal. Each element's binding energies are tied to one measured line, so the functionals' agreement on their size shows little, and it's their changes between members that test them. The runs have a frozen core, and on our test molecules r²SCAN's 2p shifts of Al, Si, P and S were on average 6 to 7% larger than all-electron PySCF's, by up to 0.6 eV, and some metals' were off by as large a share or more. A small shift whose initial- and final-state parts nearly cancel can be off by a larger one. A member with unlike atoms of an element gives the sort that its note names. Unless the quantity names an element, that atom can be of another element from one member to the next, as the one that binds comes first. Outside metals each face has its own zero, its vacuum level, so a change of binding energy between faces includes that of their potentials, and spectra wouldn't show it as it stands. Members can differ in their site and coverage, and their own records have the known errors."], "members": [{"member": "bare β-Si₃N₄(0001)", "note": "1s of C in MgCp2, bonded to H and 2 C, and to Si of the surface; only 1 of the 2 such atoms; its own record has a doubt; its sort is unchecked against measurements", "r²SCAN": 289.89, "HSE06": 289.94, "PBEsol": 290.03}, {"member": "β-Si₃N₄(0001) with 6.0 NH₂ and 6.0 NH per nm²", "note": "1s of C in MgCp2, bonded to H, 2 C and Mg; its own record has a doubt; its sort is unchecked against measurements", "r²SCAN": 288.0, "HSE06": 288.02, "PBEsol": 288.09}, {"member": "β-Si₃N₄(0001) with 6.0 OH and 6.0 NH per nm²", "note": "1s of C in MgCp2, bonded to H, 2 C and Mg; its sort is unchecked against measurements", "r²SCAN": 288.88, "HSE06": 288.91, "PBEsol": 288.96}], "agreement": {"margin": 0.1, "all methods": {"on_each_member's_sign": {"agree": 3, "disagree": 0}, "on_each_pair's_order": {"agree": 3, "disagree": 0}}, "HSE06 against r²SCAN": {"on_each_member's_sign": {"agree": 3, "disagree": 0}, "on_each_pair's_order": {"agree": 3, "disagree": 0}, "mean_difference": 0.0333, "mean_absolute_difference_as_percent_of_the_mean_size": 0.0, "mean_absolute_difference_in_changes_between_members_as_percent_of_their_mean_size": 1.6}, "PBEsol against r²SCAN": {"on_each_member's_sign": {"agree": 3, "disagree": 0}, "on_each_pair's_order": {"agree": 3, "disagree": 0}, "mean_difference": 0.103, "mean_absolute_difference_as_percent_of_the_mean_size": 0.0, "mean_absolute_difference_in_changes_between_members_as_percent_of_their_mean_size": 3.2}}}, {"quantity": "shift from free MgCp2's C bonded to H, 2 C and Mg, in eV", "methods_and_checks": ["Plane-wave PAW DFT in VASP 6.6.1, as the difference of total energies with and without a core hole, corrected on a surface for the hole's periodic images. Each functional takes the same structure, which r²SCAN+rVV10 in our DFT code relaxed, mostly from a learned potential's proposal. Each element's binding energies are tied to one measured line, so the functionals' agreement on their size shows little, and it's their changes between members that test them. The runs have a frozen core, and on our test molecules r²SCAN's 2p shifts of Al, Si, P and S were on average 6 to 7% larger than all-electron PySCF's, by up to 0.6 eV, and some metals' were off by as large a share or more. A small shift whose initial- and final-state parts nearly cancel can be off by a larger one. A member with unlike atoms of an element gives the sort that its note names. Unless the quantity names an element, that atom can be of another element from one member to the next, as the one that binds comes first. Outside metals each face has its own zero, its vacuum level, so a change of binding energy between faces includes that of their potentials, and spectra wouldn't show it as it stands. Members can differ in their site and coverage, and their own records have the known errors."], "members": [{"member": "bare β-Si₃N₄(0001)", "note": "1s of C in MgCp2, bonded to H and 2 C, and to Si of the surface; only 1 of the 2 such atoms; counted from free MgCp2's C bonded to H, 2 C and Mg; its own record has a doubt; its sort is unchecked against measurements", "r²SCAN": -0.08, "HSE06": -0.07, "PBEsol": -0.05}, {"member": "β-Si₃N₄(0001) with 6.0 NH₂ and 6.0 NH per nm²", "note": "1s of C in MgCp2, bonded to H, 2 C and Mg; counted from free MgCp2's C bonded to H, 2 C and Mg; its own record has a doubt; its sort is unchecked against measurements", "r²SCAN": -1.97, "HSE06": -1.99, "PBEsol": -1.99}, {"member": "β-Si₃N₄(0001) with 6.0 OH and 6.0 NH per nm²", "note": "1s of C in MgCp2, bonded to H, 2 C and Mg; counted from free MgCp2's C bonded to H, 2 C and Mg; its sort is unchecked against measurements", "r²SCAN": -1.09, "HSE06": -1.1, "PBEsol": -1.12}], "agreement": {"margin": 0.1, "all methods": {"on_each_member's_sign": {"agree": 2, "disagree": 0, "too_close_to_tell": 1}, "on_each_pair's_order": {"agree": 3, "disagree": 0}}, "HSE06 against r²SCAN": {"on_each_member's_sign": {"agree": 2, "disagree": 0, "too_close_to_tell": 1}, "on_each_pair's_order": {"agree": 3, "disagree": 0}, "mean_difference": -0.00667, "mean_absolute_difference_as_percent_of_the_mean_size": 1.3, "mean_absolute_difference_in_changes_between_members_as_percent_of_their_mean_size": 1.6}, "PBEsol against r²SCAN": {"on_each_member's_sign": {"agree": 2, "disagree": 0, "too_close_to_tell": 1}, "on_each_pair's_order": {"agree": 3, "disagree": 0}, "mean_difference": -0.00667, "mean_absolute_difference_as_percent_of_the_mean_size": 2.5, "mean_absolute_difference_in_changes_between_members_as_percent_of_their_mean_size": 3.2}}}, {"quantity": "shift from the substrate's own line, of a surface atom that the species has changed, in eV", "methods_and_checks": ["Plane-wave PAW DFT in VASP 6.6.1, as the difference of total energies with and without a core hole, corrected on a surface for the hole's periodic images. Each functional takes the same structure, which r²SCAN+rVV10 in our DFT code relaxed, mostly from a learned potential's proposal. Each element's binding energies are tied to one measured line, so the functionals' agreement on their size shows little, and it's their changes between members that test them. The runs have a frozen core, and on our test molecules r²SCAN's 2p shifts of Al, Si, P and S were on average 6 to 7% larger than all-electron PySCF's, by up to 0.6 eV, and some metals' were off by as large a share or more. A small shift whose initial- and final-state parts nearly cancel can be off by a larger one. A member with unlike atoms of an element gives the sort that its note names. Unless the quantity names an element, that atom can be of another element from one member to the next, as the one that binds comes first. Outside metals each face has its own zero, its vacuum level, so a change of binding energy between faces includes that of their potentials, and spectra wouldn't show it as it stands. Members can differ in their site and coverage, and their own records have the known errors."], "members": [{"member": "bare β-Si₃N₄(0001)", "note": "1s of surface N bonded to 2 Si, and to Mg of the species; its own record has a doubt; its sort is unchecked against measurements", "r²SCAN": -0.18, "HSE06": -0.15, "PBEsol": -0.17}, {"member": "β-Si₃N₄(0001) with 6.0 NH₂ and 6.0 NH per nm²", "note": "1s of surface N bonded to 2 H and Si, and to Mg of the species; its own record has a doubt; its sort is unchecked against measurements", "r²SCAN": 2.05, "HSE06": 2.05, "PBEsol": 1.88}], "agreement": {"margin": 0.1, "all methods": {"on_each_member's_sign": {"agree": 2, "disagree": 0}, "on_each_pair's_order": {"agree": 1, "disagree": 0}}, "HSE06 against r²SCAN": {"on_each_member's_sign": {"agree": 2, "disagree": 0}, "on_each_pair's_order": {"agree": 1, "disagree": 0}, "mean_difference": 0.015, "mean_absolute_difference_as_percent_of_the_mean_size": 1.3, "mean_absolute_difference_in_changes_between_members_as_percent_of_their_mean_size": 1.3}, "PBEsol against r²SCAN": {"on_each_member's_sign": {"agree": 2, "disagree": 0}, "on_each_pair's_order": {"agree": 1, "disagree": 0}, "mean_difference": -0.08, "mean_absolute_difference_as_percent_of_the_mean_size": 8.1, "mean_absolute_difference_in_changes_between_members_as_percent_of_their_mean_size": 8.1}}}]}